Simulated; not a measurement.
{"formula": "UV2O8", "space_group": "Pnma", "property": "orbital make-up of the electronic states", "method": {"name": "r²SCAN, with Löwdin's projections of the states", "program": "our DFT code", "known_error": "In our tests on 61 crystals, our DFT code and VASP agreed within 0.05 eV on a centre and 1 point on a share nine times in ten, but another choice of orbitals often changes a share by 10 to 60% of itself, and typically moves a centre by 0.1 eV, or by 0.3 for an early metal's d and 0.7 for a metal's p."}, "notes": ["Our DFT code projects the states on free atoms' orbitals, made orthogonal by Löwdin's method, and our own script averages over energy, so counts and shares are approximate.", "A shell's centre is the mean energy of the middle 80% of its filled states, over all its element's atoms, and its marks are the means around their 10% and 90% points. Its count includes its share of the bonds, so a formally empty shell has one too.", "What a shell has below the lowest energy that is counted, as in the 2s bands of N, O and F, is left out, so its count can be short.", "Energies are from the valence-band top, and states are counted down to −12 eV. A shell may have gaps between its marks, so its centre is a mean and needn't be a level. Weight in a distant band can pull a mark far out, and the centre too.", "In reality the 5f states of U are much changed by spin–orbit coupling and by correlation, which are left out, so their figures are only a rough guide.", "The shares of the highest filled and the lowest empty state are means over any states that are degenerate with them. Those within 0.3 eV can differ, since a flatter band nearby can outweigh that state.", "The rest of the states lies in shells that aren't named, such as most elements' outer s, or in no orbital, as between the atoms. Most metals' empty p shells aren't projected on, so their neighbours' counts and shares take in part of that weight.", "The d shell of U is wide enough to take in part of the neighbours' states, so its weight in the filled states can be too high.", "The remaining notes are on the crystal's structure and ground state.", "Where empty 5f levels set the gap, that in r²SCAN can be far narrower than a hybrid functional's, and we haven't tested it against measurement.", "With spin–orbit coupling a gap in r²SCAN is usually too narrow, so it needn't be nearer the real one than the gap without."], "caution": "The crystal's structure or ground state is in some doubt; see the notes after the results.", "structure": {"cell": {"a": 5.759, "b": 11.948, "c": 10.718}, "sites": [["U", "4c", 0.0664, 0.25, 0.1018], ["V", "8d", 0.17, 0.5717, 0.1683], ["O", "4c", 0.2993, 0.25, 0.9953], ["O", "4c", 0.3308, 0.25, 0.2849], ["O", "8d", 0.065, 0.1144, 0.7376], ["O", "8d", 0.1419, 0.6309, 0.0293], ["O", "8d", 0.1661, 0.0659, 0.1556]], "relaxed_in": "r²SCAN", "starting_structure": "a calculated one from the Materials Project"}, "values": {"filled_shells": {"U 6d": {"electrons_per_atom": 1.6, "centre_eV": -3.12, "lower_mark_eV": -4.0, "upper_mark_eV": -1.9}, "U 5f": {"electrons_per_atom": 2.6, "centre_eV": -1.68, "lower_mark_eV": -3.2, "upper_mark_eV": -0.3}, "V 3d": {"electrons_per_atom": 2.9, "centre_eV": -3.23, "lower_mark_eV": -4.3, "upper_mark_eV": -1.6}, "O 2p": {"electrons_per_atom": 4.6, "centre_eV": -2.21, "lower_mark_eV": -4.0, "upper_mark_eV": -0.6}}, "shares_within_0.3_eV_of_the_valence_band_top_percent": {"O 2p": 84, "U 5f": 11, "V 3d": 1, "the rest": 4}, "shares_within_0.3_eV_of_the_conduction_band_bottom_percent": {"U 5f": 85, "V 3d": 11, "O 2p": 3, "U 6d": 1, "the rest": 1}, "shares_of_the_highest_filled_state_percent": {"O 2p": 98, "V 3d": 1, "the rest": 1}, "shares_of_the_lowest_empty_state_percent": {"U 5f": 68, "V 3d": 28, "O 2p": 3, "U 6d": 1, "the rest": 1}}, "ground_state": {"method": "r²SCAN", "program": "our DFT code", "energy_above_hull_meV_per_atom": 0, "magnetic_order": "none"}, "notes_on_the_results": {"notes": ["The remaining notes are on the crystal's structure and ground state.", "Learned potentials relaxed some other structures of this formula and put them higher, and DFT didn't calculate them, so one may still be lower.", "The ground state's band edges weren't searched for again with spin–orbit coupling, so its gap with that may be too wide."]}, "run_times": {"this_property": ["Our DFT code, r²SCAN single point with density of states (44 atoms, 45 k-points, 300-point k-mesh for the density of states): 2.3 min on 16 vCPUs (AMD EPYC)."]}}